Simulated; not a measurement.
{"formula": "BaCa2MnSe4", "space_group": "Cmcm", "property": "dielectric response", "method": {"name": "r²SCAN+rVV10 finite displacements for the vibrations and the Born charges, by forces and Berry phases, and HSE06 perturbation theory for the electronic permittivity, at 0 K, in its magnetic order and averaged over that order's domains", "program": "dft", "known_error": "In our tests of this method on magnetic insulators in which HSE06 gave a value, most of them with a U, the electronic permittivity was typically 5% from the measured one (12 crystals, whose mean errors reached 10%), and the static one typically 7% (15, many measured at room temperature, whose mean errors reached 21%)."}, "notes": ["The indices and the reflectance, at normal incidence, hold well below the gap and above the vibrations, and the polarisability is by Clausius and Mossotti's relation. A single permittivity is a mean over directions, and the single index and the reflectance follow from the mean electronic permittivity. The principal indices are listed lowest first, and the birefringence is their spread.", "Tensors have x along a and y in the plane of a and b, and a Born tensor is that of the atom at its site's listed position, with a row for each direction of the field. An element's sites are numbered in the structure's order.", "The listed frequencies are harmonic, at Γ and transverse, with each degenerate set given once, and a negative one is imaginary. Stability away from Γ wasn't calculated.", "The remaining notes are on the crystal's structure and ground state.", "Without a U, the gap in r²SCAN+rVV10 of a compound with moments on an open d shell can be several times too narrow.", "r²SCAN+rVV10 can choose the wrong magnetic order, or give one to a crystal that really has none."], "caution": "Some of these results are doubtful; see the notes after them.", "structure": {"cell": {"a": 4.242, "b": 14.259, "c": 14.486}, "sites": [["Ba", "4c", 0, 0.1165, 0.25], ["Ca", "8f", 0, 0.3713, 0.0515], ["Mn", "4c", 0, 0.8446, 0.25], ["Se", "4a", 0, 0, 0], ["Se", "4c", 0, 0.4402, 0.25], ["Se", "8f", 0, 0.2643, 0.6176]], "relaxed_in": "r²SCAN+rVV10", "starting_structure": "a calculated one from the Alexandria database"}, "values": {"static_permittivity": null, "electronic_permittivity": 5.22, "ionic_permittivity": null, "refractive_index": 2.28, "principal_refractive_indices": [2.274, 2.282, 2.299], "birefringence": 0.025, "reflectance_below_the_gap": 0.153, "electronic_polarisability_Å3_per_formula_unit": 30.6, "static_permittivity_tensor": null, "electronic_permittivity_tensor": [[5.28, 0, 0], [0, 5.17, 0], [0, 0, 5.21]], "born_charges_e": [{"site": "Ba", "mean": 2.68, "tensor": [[2.66, 0, 0], [0, 3.06, 0], [0, 0, 2.31]]}, {"site": "Ca", "mean": 2.33, "tensor": [[2.39, 0, 0], [0, 2.2, -0.04], [0, -0.08, 2.39]]}, {"site": "Mn", "mean": 1.71, "tensor": [[1.87, 0, 0], [0, 1.5, 0], [0, 0, 1.76]]}, {"site": "Se1", "mean": -2.43, "tensor": [[-2.68, 0, 0], [0, -2.52, 0.39], [0, 0.3, -2.1]]}, {"site": "Se2", "mean": -2.18, "tensor": [[-2.8, 0, 0], [0, -2.05, 0], [0, 0, -1.71]]}, {"site": "Se3", "mean": -2.21, "tensor": [[-1.92, 0, 0], [0, -2.2, 0.24], [0, 0.25, -2.52]]}], "infrared_active_frequencies_cm-1": [-29, 53, 66, 83, 89, 92, 95, 111, 112, 114, 135, 139, 162, 182, 182, 190, 202, 217, 222, 241, 264], "permittivity_that_each_adds": null, "other_optical_frequencies_cm-1": [47, 50, 54, 60, 93, 95, 97, 105, 106, 107, 111, 120, 132, 154, 162, 162, 188, 190, 193, 220, 222, 226, 251, 255], "highest_polar_longitudinal_frequency_cm-1": 276}, "ground_state": {"method": "r²SCAN+rVV10", "program": "dft", "energy_above_hull_meV_per_atom": 34, "magnetic_order": "antiferromagnetic"}, "notes_on_the_results": {"notes": ["Those differ slightly, which adds to the error of any difference between the runs, and can by itself fail a check.", "Perturbation theory here doesn't take r²SCAN with spin, so the electronic permittivity is HSE06's, on the same structure. The field's k-mesh was a little too coarse. So HSE06's response is corrected by half of the change that PBEsol+U shows from that mesh to a converged one, since HSE06's electronic permittivity changed by about that share in our tests. Uncorrected, the mean electronic permittivity is 5.12.", "The static permittivity is too unsure to count as a result. A vibration at Γ is imaginary, at 29i cm⁻¹, so in r²SCAN+rVV10 the crystal would distort, unless zero-point motion or heat holds it. The ions' response holds only at a minimum. Moving the atoms along the vibration at 29i cm⁻¹ would lower the space group to Cmc2_1. From the electrons and the real vibrations alone, the static permittivity would be 10.6 along a, 10.9 along b and 10.6 along c, with a mean of 10.7. That leaves out a polar vibration that came out imaginary or at zero, so a real crystal's value may be far higher for a field along that vibration's dipole.", "The lowest optical vibration's kinetic energy is 63% Se and 31% Ba, and the highest one's 42% Se, 30% Ca and 28% Mn.", "By site, the lowest vibration's kinetic energy is 45% Se1, 31% Ba and 14% Se3.", "The structure's symmetry forbids piezoelectricity.", "For comparison, the crystal was relaxed again and calculated wholly in PBEsol, with a U of 3.9 eV on Mn, without dispersion forces. Its volume there is 1.1% smaller. Its gap on the k-mesh is then 1.85 eV. That gives a mean electronic permittivity of 6.02 and no firm static one, with the lowest vibration at 33i cm⁻¹. That relaxation, and any run in PBEsol with phonons or Berry phases, count in this record's times, but not in its values."]}, "run_times": {"this_property": ["r²SCAN+rVV10 finite-difference Γ-point phonons with their ground state (32 atoms, 18 k-points, spin-polarised): 22 min on 16 vCPUs (AMD EPYC).", "r²SCAN+rVV10 single point with Berry-phase polarisation, 28 runs (32 atoms, 32 k-points, spin-polarised): 50 s to 1.9 min each on 16 vCPUs, summing to 32 min.", "HSE06 single point (32 atoms, 6 k-points, spin-polarised): 82 s on 16 vCPUs (AMD EPYC).", "HSE06 DFPT permittivity and Born charges with their ground state (32 atoms, 6 k-points, spin-polarised): 80 min on 32 vCPUs (Intel Xeon).", "PBEsol+U single point (32 atoms, 12 k-points, spin-polarised): 72 s on 4 vCPUs (Intel Xeon).", "PBEsol+U single point, 2 runs (32 atoms, 48 k-points, spin-polarised): 16 to 24 s each on 16 vCPUs (AMD EPYC).", "PBEsol+U single point with band energies, 6 runs (32 atoms, 48 k-points, spin-polarised): from 31 s (bands at 20 k-points) to 66 s (bands at 49 k-points) on 16 vCPUs (AMD EPYC), summing to 4.6 min.", "PBEsol+U DFPT permittivity and Born charges with their ground state (32 atoms, 6 k-points, spin-polarised): 6.0 min on 16 vCPUs (AMD EPYC).", "PBEsol+U DFPT permittivity and Born charges with their ground state (32 atoms, 18 k-points, further k-points of its own for the field's response, spin-polarised): 3.0 min on 16 vCPUs (AMD EPYC).", "PBEsol+U relaxation (32 atoms, 12 k-points, spin-polarised, 5 steps): 23 s on 16 vCPUs (AMD EPYC).", "PBEsol+U DFPT Γ-point phonons, permittivity and Born charges with their ground state (32 atoms, 18 k-points, further k-points of its own for the field's response, spin-polarised): 7.9 min on 16 vCPUs (AMD EPYC).", "PBEsol+U DFPT Γ-point phonons with their ground state (32 atoms, 90 k-points, spin-polarised): 13 min on 32 vCPUs (AMD EPYC).", "Together these used 71 vCPU-hours."]}}